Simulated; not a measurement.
{"formula": "Ni3Al4", "space_group": "Ia-3d", "property": "core-level shift in X-ray photoemission", "of": {"line": "Ni 2p", "reference": "NiAl, in space group 221"}, "method": {"name": "r²SCAN without spin–orbit coupling, with a core electron lifted to the Fermi level on one atom in a supercell of 56 atoms, and the valence electrons relaxed (ΔSCF). Our own script subtracts the reference crystal's result", "program": "VASP 6.6.1", "known_error": "In our tests on 43 lines of metals it missed the measured shifts by 0.3 eV on average, and Pd's and Pt's in intermetallics were about 0.6 too high."}, "notes": ["A positive shift is a higher binding energy than the reference's. The initial-state part is from the level's depth in the ground state, and the screening part is positive where the hole is screened less well than in the reference. Satellites, vibrations and surfaces are left out.", "The level's depth is from the crystal's own cell, and the screening part from two runs of the supercell with the same settings, with the hole and without. There the hole's atom is a species of its own, and the others may have softer PAW files.", "The reference was calculated at its measured structure."], "values": {"binding_energy_from_the_fermi_level_eV": 853.12, "binding_energy_shift_eV": 0.32, "initial_state_part_eV": 0.3, "screening_part_eV": 0.02, "counted_from": "the Fermi level", "reference_counted_from": "the Fermi level"}, "structure": {"cell": {"a": 11.317}, "sites": [["Ni", "48g", 0.125, 0.3688, 0.8812], ["Al", "16a", 0, 0, 0], ["Al", "48f", 0.0083, 0, 0.25]], "relaxed_in": "r²SCAN", "starting_structure": "a calculated one from the Materials Project"}, "ground_state": {"method": "r²SCAN", "program": "our DFT code", "energy_above_hull_meV_per_atom": 0, "magnetic_order": "none"}, "run_times": {"this_property": ["VASP, r²SCAN ground state with its core levels, 2 runs: 33 s (2 atoms, 8,788 k-points) and 13 min (56 atoms, 5×5×5 k-mesh) on 16 vCPUs.", "VASP, r²SCAN ΔSCF core-level binding energy from a ground state and a core-hole run, 2 runs: 3.7 min (32 atoms, 4×4×4 k-mesh) and 24 min (56 atoms, 32 k-points) on 16 vCPUs (AMD EPYC).", "Together these used 11 vCPU-hours.", "Its runs, timed or not, include those on its reference."]}}